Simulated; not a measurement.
{"formula": "AgBSe2", "space_group": "Cc", "property": "band gap", "method": {"name": "HSE06, without phonons or spin–orbit coupling, but for the values that name the coupling", "program": "dft", "known_error": "In our tests on 80 compounds of Cu or Ag, HSE06 missed the measured gap by 0.35 eV on average, and was usually too narrow."}, "notes": ["Coordinates of k are in the reciprocal axes of the conventional cell."], "caution": "The crystal's structure or ground state is in some doubt; see the notes after the results.", "structure": {"cell": {"a": 4.51, "b": 14.973, "c": 5.925, "beta": 111.3}, "sites": [["Ag", "4a", 0, 0.2028, 0], ["B", "4a", 0.1437, 0.4467, 0.8768], ["Se", "4a", 0.1221, 0.3292, 0.74], ["Se", "4a", 0.1384, 0.4398, 0.2107]], "relaxed_in": "r²SCAN", "starting_structure": "a calculated one from the Alexandria database"}, "values": {"band_gap_eV": 1.93, "gap_type": "indirect", "valence_top_at": "zone-boundary point k = (0, 1, 0)", "conduction_bottom_at": "zone-boundary point k = (0.5, 0.5, 0)", "least_direct_gap_eV": 2.41, "least_direct_gap_at": "zone-boundary point k = (0, 1, 0)", "band_gap_with_spin_orbit_eV": 1.92}, "ground_state": {"method": "r²SCAN", "program": "dft", "energy_above_hull_meV_per_atom": 73, "band_gap_eV": 1.37, "magnetic_order": "none"}, "notes_on_the_results": {"notes": ["The gap with spin–orbit coupling is HSE06's, less the 0.01 eV that the coupling takes from the gap in r²SCAN on this structure.", "The remaining notes are on the crystal's structure and ground state.", "Another structure of this formula, one built by analogy with a form of CuBSe₂, in space group I-42d, lies 19 meV per atom below the crystal."]}, "run_times": {"this_property": ["HSE06 single point with band energies (8 atoms, 80 k-points, bands at 1 k-point): 52 s on 16 vCPUs (AMD EPYC).", "r²SCAN+SOC single point with band energies (8 atoms, 48 k-points, with a search for the band edges over many further k-points): 25 s on 16 vCPUs (AMD EPYC).", "Together these used 21 vCPU-minutes.", "Of these, the runs added for a study of the band edges with spin–orbit coupling (methods run: r²SCAN+SOC) used 6.7 vCPU-minutes.", "A calculation may also rest on runs that weren't added for it."]}}